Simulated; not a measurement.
{"formula": "TlPuCl6", "space_group": "R-3", "property": "magnetic ground state among collinear orders", "method": {"name": "r²SCAN+rVV10", "program": "dft", "known_error": "On compounds of Ce, Yb and the actinides in our tests, it told rightly whether a magnet has a net moment or is an antiferromagnet in 29 of 41, and gave moments to 30 of 43 that have no magnetic order."}, "notes": ["The moments are spins alone, and a site's is that within a sphere whose radius is about 0.4 of its atom's shortest bond.", "The values with spin–orbit coupling rest on a further run, with no atom moved and the spins started along c. All the others leave it out. A small change in an actinide's spin doesn't show that the coupling matters little.", "A partly filled 5f shell has several states in r²SCAN, and a calculation can end in one that is up to 0.1 eV per atom above the lowest, with another gap and another ranking of the magnetic orders.", "The moments on plutonium are the spins alone, without the orbital moment, which opposes the spin and is usually as large or larger. The real moments on plutonium, and their order, may be quite different, or they may vanish.", "r²SCAN puts the filled 5f levels of plutonium too high and the empty ones too low, so the real gap may be much wider than r²SCAN's, as it was by 1.5 to 2 eV in our tests of three dioxides."], "caution": "Some of these results are doubtful; see the notes after them.", "values": {"magnetic_order": "ferromagnetic", "kind_of_order_is_decided_in_this_method": true, "net_moment_μB_per_formula_unit": 3.0, "magnetisation_T": 0.14, "site_moments_μB": {"Pu": 3.2, "Cl": -0.06}, "with_spin_orbit": {"sizes_of_spin_moments_μB": {"Pu": 2.98}, "net_spin_moment_μB_per_formula_unit": 2.86}, "without_it_on_the_same_k_points": {"sizes_of_spin_moments_μB": {"Pu": 3.2}, "net_spin_moment_μB_per_formula_unit": 3.0}, "list_of_orders": [{"order": "parallel spins", "energy_meV_per_magnetic_atom": 0}, {"order": "spins opposed in none of the Pu–Pu pairs at 6.72 Å and all at 7.35 Å", "energy_meV_per_magnetic_atom": 1.1}, {"order": "spins opposed in 2/3 of the Pu–Pu pairs at 6.72 Å and 2/3 at 7.35 Å", "energy_meV_per_magnetic_atom": 1.8}, {"order": "spins opposed in 2/3 of the Pu–Pu pairs at 6.72 Å and 1/3 at 7.35 Å", "energy_meV_per_magnetic_atom": 1.9}]}, "structure": {"cell": {"a": 6.717, "c": 18.734}, "sites": [["Tl", "3a", 0, 0, 0], ["Pu", "3b", 0, 0, 0.5], ["Cl", "18f", 0.0003, 0.3963, 0.0897]], "relaxed_in": "r²SCAN+rVV10", "starting_structure": "a calculated one from the Alexandria database"}, "ground_state": {"method": "r²SCAN+rVV10", "program": "dft", "energy_above_hull_meV_per_atom": 102}, "notes_on_the_results": {"notes": ["By their coarse meshes of k-points, the list's energies can be several meV off.", "This is the lowest state found from four collinear starts. The list's distances and energies, per Pu, are from rougher runs with fewer k-points, on the structure relaxed from parallel spins. With the two compared states relaxed and with the full k-points, the best other state lies 1.8 meV per Pu higher."]}}